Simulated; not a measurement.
{"formula": "Li3CuO2F2", "space_group": "Cmmm", "property": "spin–orbit splittings at the band edges", "method": {"name": "r²SCAN with spin–orbit coupling", "program": "dft", "known_error": "In our tests on 11 semiconductors with no atom heavier than tellurium, r²SCAN's split-off energies were typically 5% under the measured ones (in Carrier and Wei, arXiv:cond-mat/0403409), while its gaps are usually too narrow, and its spin splittings have had only one test against measurement (Sakano et al., arXiv:1205.3005)."}, "notes": ["The bands, and so the gap, were made self-consistent with spin–orbit coupling, with no atom moved.", "The crystal has an inversion, which with time reversal keeps every level twofold, so no band's spins are split.", "Coordinates of k are in the reciprocal axes of the conventional cell.", "The remaining notes are on the crystal's structure and ground state.", "In our tests on oxides and fluorides of Cu or Ag that is beyond divalent, the gap in r²SCAN was typically 45 to 65% narrower than HSE06's, which may itself be too wide."], "values": {"r²SCAN_gap_without_the_coupling_eV": 1.2, "r²SCAN_gap_with_the_coupling_eV": 1.19, "valence_top_at": "zone-boundary point k = (0, 1, 0.5)", "conduction_bottom_at": "near k = (0.5, 0.5, 0.31)", "valence_spin_splitting_meV": 0, "valence_spin_splitting_coefficient_α_eV_Å": 0, "conduction_spin_splitting_meV": 0, "conduction_spin_splitting_coefficient_α_eV_Å": 0}, "structure": {"cell": {"a": 5.614, "b": 8.971, "c": 2.73}, "sites": [["Li", "2a", 0, 0, 0], ["Li", "4f", 0.25, 0.25, 0.5], ["Cu", "2b", 0.5, 0, 0], ["O", "4h", 0.2824, 0, 0.5], ["F", "4i", 0, 0.223, 0]], "relaxed_in": "r²SCAN", "starting_structure": "a calculated one, made by putting other elements into a structure from the Materials Project or the Crystallography Open Database and relaxing it with the learned potential PET-OMat"}, "ground_state": {"method": "r²SCAN", "program": "dft", "energy_above_hull_meV_per_atom": 36, "magnetic_order": "none"}, "notes_on_the_results": {"notes": ["Without the coupling, neither edge is a threefold level that lies clear of the other bands, so no split-off energy is given."]}, "run_times": {"this_property": ["r²SCAN+SOC single point with band energies (8 atoms, 144 k-points, with a search for the band edges over many further k-points): 6 s on 16 vCPUs (Intel Xeon)."]}}